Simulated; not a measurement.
{"formula": "LiUSb2S6", "space_group": "P2_1/c", "property": "Mössbauer parameters", "of": {"nucleus": "121Sb"}, "method": {"name": "r²SCAN+rVV10", "program": "dft", "known_error": "In our tests its isomer shifts missed 16 measured ones by 0.5 mm/s on average, and its quadrupole couplings missed 83 measured ones of various elements, three of them Sb's, by 10% in the median."}, "notes": ["The parameters are for atoms at rest. Velocities are for the γ ray of 37.13 keV. The coupling is eQVzz, for the ground level's tabulated quadrupole moment Q of −543 mb (Stone, IAEA, INDC(NDS)-0833, 2021).", "The hyperfine field rests on the calculated magnetic order, leaves out its orbital and dipolar parts, and isn't given as a value. At Sb in Pd₂MnSb it was 15% too large (Phys. Rev. C 13, OSTI 7362589).", "The isomer shift is against InSb, from the density at the nucleus by a straight line that is fitted to the measured shifts of 16 sites. In our tests that line put InSb itself at +0.47 mm/s, and not at zero. How well it ranks similar crystals hasn't been tested.", "Spin–orbit coupling is left out, which can move the gradients at and beside U and Sb. In our tests it moved some heavy elements' by next to nothing, and Bi's in Bi₂Se₃ by over half.", "The gradients are those of the magnetic state, whose order, uneven filling of the orbitals or slight distortion can give a site a gradient or an asymmetry that the structure's symmetry forbids.", "The remaining notes are on the crystal's structure and ground state.", "A partly filled 5f shell has several states in r²SCAN, and a calculation can end in one that is up to 0.1 eV per atom above the lowest, with another gap and another ranking of the magnetic orders.", "The ground state's moments on uranium are the spins alone, without the orbital moments that spin–orbit coupling brings. The real moments on uranium, and their order, may be quite different, or they may vanish.", "r²SCAN puts the filled 5f levels of uranium too high and the empty ones too low, so the real gap may be much wider than r²SCAN's.", "With spin–orbit coupling a gap in r²SCAN+rVV10 is usually too narrow, so it needn't be nearer the real one than the gap without.", "r²SCAN+rVV10 can choose the wrong magnetic order, or give one to a crystal that really has none."], "caution": "The crystal's structure or ground state is in some doubt; see the notes after the results.", "structure": {"cell": {"a": 6.76, "b": 7.349, "c": 11.861, "beta": 125.28}, "sites": [["Li", "2a", 0, 0, 0], ["U", "2d", 0.5, 0, 0.5], ["Sb", "4e", 0.1977, 0.1226, 0.6845], ["S", "4e", 0.1261, 0.0508, 0.2483], ["S", "4e", 0.2054, 0.6825, 0.042], ["S", "4e", 0.394, 0.211, 0.085]], "relaxed_in": "r²SCAN+rVV10", "starting_structure": "a calculated one from the Alexandria database"}, "values": {"sites": {"Sb": {"isomer_shift_mm_per_s": -6.49, "quadrupole_coupling_mm_per_s": 6.34, "Vzz_1e21_V_per_m2": -14.5, "asymmetry": 0.17, "Vzz_axis": "at 45° to its shortest bond (to S)", "contact_hyperfine_field_T": null}}}, "ground_state": {"method": "r²SCAN+rVV10", "program": "dft", "energy_above_hull_meV_per_atom": 65, "magnetic_order": "antiferromagnetic", "kind_of_order_is_decided_in_this_method": false}, "notes_on_the_results": {"notes": ["At Sb the calculation gives a contact hyperfine field of size 0.5 T.", "By Löwdin's projections, Sb's valence shell holds 1.86 s and 2.28 p electrons, of which the p orbital along the axis of Vzz holds 0.85 electrons, and the two across it 0.72 each on average. These counts move charge from anions to cations, so they compare only between sites with like neighbours, and to about 0.03 electron. In our tests an imbalance of under 0.2 electron followed the gradient poorly. In a few test crystals an s electron was worth about −19 mm/s of shift, and a p electron +1.", "The remaining notes are on the crystal's structure and ground state.", "The magnetic order is undecided, since the lowest states are too close to rank with confidence.", "The gap depends on the order: in r²SCAN+rVV10 and on the same k-points, another state, with a net moment of 1.0 μB per formula unit, has a gap that is 0.13 eV narrower."]}, "run_times": {"this_property": ["r²SCAN+rVV10 single point with electric field gradients (20 atoms, 90 k-points, spin-polarised): 3.9 min on 16 vCPUs (AMD EPYC).", "r²SCAN+rVV10 single point (20 atoms, 90 k-points, spin-polarised): 15 min on 16 vCPUs (Intel Xeon).", "Together these used 5.0 vCPU-hours."]}}